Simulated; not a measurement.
{"formula": "Li4Ir2GaSi", "space_group": "P-4m2", "property": "orbital make-up of the electronic states", "method": {"name": "r²SCAN, with Löwdin's projections of the states", "program": "our DFT code", "known_error": "In our tests on 61 crystals, our DFT code and VASP agreed within 0.05 eV on a centre and 1 point on a share nine times in ten, but another choice of orbitals often changes a share by 10 to 60% of itself, and typically moves a centre by 0.1 eV, or by 0.3 for an early metal's d and 0.7 for a metal's p."}, "notes": ["Our DFT code projects the states on free atoms' orbitals, made orthogonal by Löwdin's method, and our own script averages over energy, so counts and shares are approximate.", "A shell's centre is the mean energy of the middle 80% of its filled states, over all its element's atoms, and its marks are the means around their 10% and 90% points. Its count includes its share of the bonds, so a formally empty shell has one too.", "Energies are from the Fermi level, and states are counted down to −12 eV, or −17 for Ga 4s, Ga 4p and Si 3p. A shell may have gaps between its marks, so its centre is a mean and needn't be a level. Weight in a distant band can pull a mark far out, and the centre too.", "Densities of states are of both spins, and are converged to about 5%, except beside narrow peaks and in dips. Those at the Fermi level are averaged over about 0.1 eV, so beside a steep edge they take in its tail.", "The rest of the states lies in shells that aren't named, such as most elements' outer s, or in no orbital, as between the atoms. Most metals' empty p shells aren't projected on, so their neighbours' counts and shares take in part of that weight.", "These states are calculated without spin–orbit coupling, which would split Ir 5d."], "values": {"filled_shells": {"Ir 5d": {"electrons_per_atom": 8.4, "centre_eV": -2.69, "lower_mark_eV": -4.5, "upper_mark_eV": -1.3}, "Ga 4s": {"electrons_per_atom": 1.3, "centre_eV": -7.14, "lower_mark_eV": -8.0, "upper_mark_eV": -3.2}, "Ga 4p": {"electrons_per_atom": 2.5, "centre_eV": -3.18, "lower_mark_eV": -5.1, "upper_mark_eV": -0.8}, "Si 3p": {"electrons_per_atom": 3.1, "centre_eV": -4.02, "lower_mark_eV": -5.3, "upper_mark_eV": -1.0}}, "states_at_the_fermi_level_per_eV_per_atom": 0.28, "mean_states_per_eV_per_atom_in_ranges_from_the_fermi_level": {"−1.5 to 0 eV": 0.31, "−0.3 to 0 eV": 0.27, "0 to 0.3 eV": 0.29, "0 to 1.5 eV": 0.32}, "shares_at_the_fermi_level_percent": {"Ir 5d": 41, "Ga 4p": 18, "Si 3p": 17, "Ga 4s": 3, "the rest": 21}, "states_at_the_fermi_level_per_eV_per_atom_of_its_element": {"Ir 5d": 0.45, "Ga 4s": 0.062, "Ga 4p": 0.4, "Si 3p": 0.38}}, "structure": {"cell": {"a": 4.137, "c": 5.888}, "sites": [["Li", "1a", 0, 0, 0], ["Li", "1c", 0.5, 0.5, 0.5], ["Li", "2g", 0, 0.5, 0.2508], ["Ir", "2g", 0, 0.5, 0.7309], ["Ga", "1b", 0.5, 0.5, 0], ["Si", "1d", 0, 0, 0.5]], "relaxed_in": "r²SCAN", "starting_structure": "a calculated one from the Open Quantum Materials Database"}, "ground_state": {"method": "r²SCAN", "program": "our DFT code", "energy_above_hull_meV_per_atom": 26, "magnetic_order": "none"}, "notes_on_the_results": {"notes": ["Within 1.5 eV of the Fermi level the density of states, per eV and atom and averaged over about 0.1 eV, is highest (0.50) at the lower end of that range. Within 1.5 eV of the Fermi level it is lowest (0.27) at −0.25 eV."]}, "run_times": {"this_property": ["Our DFT code, r²SCAN single point with density of states (8 atoms, 486 k-points, 2,816-point k-mesh for the density of states): 31 s on 4 vCPUs (AMD EPYC)."]}}